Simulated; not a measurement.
{"formula": "CsBiCuF6", "space_group": "P1", "property": "magnetic ground state among collinear orders", "method": {"name": "r²SCAN+U (U = 3 eV on Cu)", "program": "dft", "known_error": "It can choose the wrong order, or give one to a crystal that really has none, and on three antiferromagnets of divalent Cu in our tests, r²SCAN with a U made the strongest coupling 1.3 to 1.9 times the measured one. Its competing phases and elements may have used any of our builds. Put on one zero, their energies agreed within 0.13 meV per atom in nine of ten, but about one magnetic run in fifty ended in another state."}, "notes": ["The moments are spins alone, and a site's is that within a sphere whose radius is about 0.4 of its atom's shortest bond.", "A label such as F1 counts that element's sites, in the structure's order.", "The values with spin–orbit coupling rest on a further run, with no atom moved and the spins started along c. All the others leave it out.", "In our tests on five chlorides and bromides, the gap in r²SCAN with a U was up to 1.5 eV too narrow. We have tested no fluoride, whose gap may be several eV too narrow.", "Where Cu is beyond divalent, the gap and the moments can be false: r²SCAN with a U gave both to LaCuO₃, whose films are paramagnetic metals (Wang et al., arXiv:2504.07369, 2025)."], "caution": "Some of these results are doubtful; see the notes after them.", "structure": {"cell": {"a": 5.469, "b": 5.76, "c": 6.074, "alpha": 89.66, "beta": 88.41, "gamma": 66.72}, "sites": [["Cs", "1a", 0, 0, 0], ["Bi", "1a", 0.6814, 0.6549, 0.4952], ["Cu", "1a", 0.3206, 0.3022, 0.4398], ["F", "1a", 0.0369, 0.2566, 0.5915], ["F", "1a", 0.0482, 0.5177, 0.2478], ["F", "1a", 0.3044, 0.6564, 0.6225], ["F", "1a", 0.5039, 0.9039, 0.2337], ["F", "1a", 0.5721, 0.0706, 0.632], ["F", "1a", 0.5898, 0.3896, 0.2877]], "relaxed_in": "r²SCAN+U (U = 3 eV on Cu)", "starting_structure": "a calculated one from the Alexandria database"}, "values": {"magnetic_order": "ferromagnetic", "kind_of_order_is_decided_in_this_method": false, "net_moment_μB_per_formula_unit": 1.0, "magnetisation_T": 0.066, "site_moments_μB": {"Cu": 0.79, "F1": 0.06, "F2": 0.05, "F5": 0.05, "F6": 0.04}, "with_spin_orbit": {"sizes_of_spin_moments_μB": {"Cu": 0.79}, "net_spin_moment_μB_per_formula_unit": 1.0}, "without_it_on_the_same_k_points": {"sizes_of_spin_moments_μB": {"Cu": 0.79}, "net_spin_moment_μB_per_formula_unit": 1.0}, "list_of_orders": [{"order": "spins opposed in all of the Cu–Cu pairs at 5.47 Å, all at 5.76 Å and none at 6.07 Å", "energy_meV_per_magnetic_atom": -0.1}, {"order": "spins opposed in all of the Cu–Cu pairs at 5.47 Å, all at 5.76 Å and all at 6.07 Å", "energy_meV_per_magnetic_atom": -0.1}, {"order": "spins opposed in all of the Cu–Cu pairs at 5.47 Å, none at 5.76 Å and all at 6.07 Å", "energy_meV_per_magnetic_atom": -0.1}, {"order": "spins opposed in all of the Cu–Cu pairs at 5.47 Å, none at 5.76 Å and none at 6.07 Å", "energy_meV_per_magnetic_atom": -0.1}, {"order": "parallel spins", "energy_meV_per_magnetic_atom": 0}]}, "ground_state": {"method": "r²SCAN+U", "program": "dft", "energy_above_hull_meV_per_atom": 62}, "notes_on_the_results": {"notes": ["By their coarse meshes of k-points, the list's energies can be several meV off.", "The lowest orders that were compared lie within 1 meV per magnetic atom of each other, so in this method the crystal would order only below about 10 K, if at all, unless other pairs of spins couple more strongly.", "The magnetic order is undecided, since the lowest states are too close to rank with confidence. One of them has opposed spins and no net moment, and the values are for another.", "No state is clearly lower than this one, of those found from nine collinear starts. The list's distances and energies, per Cu, are from rougher runs with fewer k-points, on the structure relaxed from parallel spins. With the full k-points, and relaxed only where that promised a gain, the best other state lies 0.1 meV per Cu lower. That is so slight that parallel spins are shown by convention. The gap depends on the order: in r²SCAN+U and on the same k-points, another state, with opposed spins and no net moment, has a gap that is 0.09 eV wider. The list leaves out further states, from 0.0 up.", "The electrons with a U may settle in several states, and this is the lowest that a search found in this cell."]}}